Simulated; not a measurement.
{"formula": "HgTe", "space_group": "F-43m", "property": "dilute substitutional solute", "of": {"solute": "In"}, "method": {"name": "r²SCAN+rVV10 supercell, relaxed in a fixed cell and corrected for its strain", "program": "dft", "known_error": "In pure non-magnetic metals, plain r²SCAN missed 22 measured heats of solution by 0.13 eV on average and up to 0.5, 32 changes of volume by 0.6 Å³ and up to 3.8, with transition metals' the worst, and 18 bindings with a vacancy by 0.07 eV and up to 0.2, and all three heats at saturation were 0.3 to 0.7 eV too high; no compound was checked."}, "notes": ["One atom of In took the place of one of Hg or Te in a supercell of 54 atoms that repeats every 13.8 Å, and the atoms were relaxed in the fixed cell. Each of two unlike sites was calculated.", "No site between the atoms was calculated. Each relaxation kept its starting symmetry, so a lower form with less would have been missed. Zero-point motion and the entropy of vibrations are left out.", "The values leave out spin–orbit coupling."], "caution": "Some of these results are doubtful; see the notes after them.", "structure": {"cell": {"a": 6.526}, "sites": [["Hg", "4a", 0, 0, 0], ["Te", "4c", 0.25, 0.25, 0.25]], "relaxed_in": "r²SCAN+rVV10", "starting_structure": "a measured one from the Crystallography Open Database"}, "values": {"heat_of_solution_from_its_element_eV": null, "heat_of_solution_at_saturation_eV": null, "change_of_volume_Å3_per_solute_atom": null}, "ground_state": {"method": "r²SCAN+rVV10", "program": "dft", "energy_above_hull_meV_per_atom": 0, "magnetic_order": "none"}, "notes_on_the_results": {"notes": ["With the In on Hg, a check fails. The electrons or holes that it frees crowd the bands of so small a supercell, which can make its energy far too high. So the numbers below are only as calculated, and none counts as a value.", "Its heat of solution on Hg is −0.44 eV, counted from fcc In (space group Fm-3m), so dissolving it gives off heat. That is for the growth of the host that favours the solute most, with a chemical potential, counted from the element at 0 K, of −0.32 eV for Hg, in equilibrium with elemental Te. It would be 1.43 eV on Te, in the growth that favours each. At saturation the heat on Hg is 0.58 eV, with chemical potentials, counted from the elements at 0 K, of −0.71 eV for In and 0.00 eV for Hg, in equilibrium with elemental Hg and solid Hg₅In₂Te₈ from the Materials Project. The higher that is, the less dissolves.", "Relaxing moves the nearest atoms: 4 Te by under 0.01 Å on average. By the cell's stress and the host's bulk modulus, each atom of In would swell the crystal by 12.9 Å³, or 37% of a mean atom's volume. No moment was put on the solute.", "Only the neutral solute was calculated. The host's bands only touch or overlap slightly, so the real crystal may have a gap, and a charged solute may then cost less.", "The remaining notes are on the crystal's structure and ground state.", "The ground state's bands, in r²SCAN+rVV10, touch or overlap only slightly, and that functional can close a real gap."]}, "run_times": {"this_property": ["Choice of a supercell: 4 s on 16 vCPUs (AMD EPYC).", "r²SCAN+rVV10 single point, 3 runs (2 atoms, 15×15×15 k-mesh): 7 to 9 s each on 4 vCPUs (AMD EPYC), summing to 23 s.", "r²SCAN+rVV10 single point, 2 runs (54 atoms, 5×5×5 k-mesh): 88 s to 1.7 min each on 16 vCPUs (AMD EPYC).", "r²SCAN+rVV10 relaxation in a fixed cell, 4 runs (54 atoms, 2×2×2 k-mesh): from 28 s (3 steps) to 37 s (5 steps) on 16 vCPUs (AMD EPYC), summing to 2.1 min.", "Together these used 87 vCPU-minutes.", "Its runs, timed or not, include those on the perfect crystal, but not any shared ones behind its elements' energies and its competing phases."]}}